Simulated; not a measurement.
{"film": "organosilicate glass (SiCOH) with CH₂ as a quarter of its bridges", "guest": "K", "charge": "+1", "method": "Plane-wave PAW DFT in our DFT code, at Γ, in fixed periodic cells with one added atom of the guest. Many starts were proposed by a learned potential, and r²SCAN found every structure here, with a cutoff of 330 eV, coarse grids and a held total spin. Energies are single points at those structures, with a free spin and the program's search for lower electronic states, in r²SCAN, r²SCAN+rVV10 and PBEsol at 570 eV, and in HSE06 and DD-PBE0 at 510 eV. (The cutoffs are smooth, and the program's warnings quote their upper ends, 10% higher.) Another method may prefer another site, spin or path than r²SCAN's. DD-PBE0 is PBE0 with 1/ε∞ of exact exchange, here 0.44. A full shell with a wide gap was tested for a magnetic state only in r²SCAN. There is no spin–orbit coupling, and no thermal or zero-point term. A cell's highest filled and lowest empty Kohn–Sham levels are given where they lie at the guest, shifted for its images, which can put them outside the gap.", "cells": "The film is modelled by 5 periodic cells, with no surface, which were chosen from 12 for a low energy and a wide gap. Each was built from chosen groups, with no dangling bond, by Wooten, Winer and Weaire's bond switching on our own rough springs, at a chosen 1.75 g/cm³, so its chemistry is assumed, and a deposited film has more defects. The learned potential PET-MAD-S 1.6 then relaxed each, with or without a brief anneal, and kept whichever of 50 or more local disturbances lowered it, and r²SCAN+rVV10 relaxed it to zero stress. This record uses 3 of them.", "check_against_measurements": "This film and charge haven't been checked. In the method's main check, which it missed, singly charged ions' barriers in SiO₂ and As₂Se₃ were about a quarter too low. Six looser comparisons were from 56% too low to 31% too high, and four disputed or doubtful measurements were missed by factors of 2 to 9.", "known_errors": "Cells' barriers scatter by a median 21% of their mean. A missed chain leaves a barrier too high, and a missed site too low. Searched twice as hard from another seed, 11 barriers under 2.8 eV moved by a mean of 7% (37% at worst). Higher ones are usually too high: 11 moved by a mean of 12% (39% at worst), mostly downwards. The RPA, at r²SCAN's structures, differed from 113 full shells' barriers by a mean of 4%, and VASP's r²SCAN from 14 barriers by 1%. In cells four times as large, 9 barriers at charge +1 moved by a mean of 1.4%, and 3 other saddles weren't found again. Real films have rarer and deeper traps, and other defects, than a few small cells do.", "film_alone": {"atoms_in_a_cell": {"Si": 32, "C": 16, "O": 48, "H": 32}, "density_g_per_cm3": 1.85, "r²SCAN_permittivity_at_Γ_as_a_median_of_three_cells": {"static": 3.51, "optical": 2.25}, "gap_at_Γ_eV": {"r²SCAN": 5.6, "r²SCAN+rVV10": 5.43, "PBEsol": 5.04, "HSE06": 6.34, "DD-PBE0": 8.67}}, "definitions": "A cell's barrier is the highest top on the lowest chain of hops found that takes the guest from its lowest site to a site at least 10 Å away, and counts from the lowest site. The search, in r²SCAN, pulled the guest from the low sites in many directions, ran elastic bands between some of them, converged the saddles that mattered, and relaxed to both sides of each. The other methods were run only at the first site and r²SCAN's one or two highest tops, so they can miss their own highest. It's that atom's own barrier, with no field and no other defect. The charge is the whole cell's, and the barrier has no correction for its images. The film's strain energy is that of its atoms as they stand, with the guest taken away, over the untouched film. Its lasting change compares the last site with the first, each emptied and relaxed. Two of the film's atoms count as bonded up to 0.33 Å over their covalent radii's sum, unless both are Si, Ge, B or P and they share two or more N, O or C neighbours. A bond is listed as broken or made only if their distance also changes by over 0.5 Å, and a metal's contacts with metals, Si or Ge aren't listed.", "this_charge's_mean_energy_over_the_stablest_at_mid-gap_eV": {"r²SCAN": 0.0, "HSE06": 0.0}, "mean_barrier_eV": {"r²SCAN": 1.0, "r²SCAN+rVV10": 0.99, "PBEsol": 0.94, "HSE06": 1.02, "DD-PBE0": 1.01}, "methods_spread_percent_of_r²SCAN's": 8, "methods_agree_on_the_cells'_order": true, "rates": {"about": "log₁₀ of the rate a second of such a move, from each method's mean barrier, with an assumed prefactor of 10¹³ a second, no field, and the film and the charge unchanged. An error of 0.2 eV is 1.5 powers of ten at 400 °C.", "100 °C": {"r²SCAN": -0.5, "r²SCAN+rVV10": -0.4, "PBEsol": 0.3, "HSE06": -0.8, "DD-PBE0": -0.6, "r²SCAN's_slowest_and_fastest_cells": [-3.1, 3.0]}, "400 °C": {"r²SCAN": 5.5, "r²SCAN+rVV10": 5.6, "PBEsol": 6.0, "HSE06": 5.4, "DD-PBE0": 5.4, "r²SCAN's_slowest_and_fastest_cells": [4.1, 7.4]}}, "by_cell": {"cell 1": {"search": "159 pulls and 4 bands met 19 sites and 4 converged saddles, in 4,103 force calls, of which the last 3,631 gained little or nothing.", "barrier_eV": {"r²SCAN": 1.05, "r²SCAN+rVV10": 1.03, "PBEsol": 0.96, "HSE06": 1.11, "DD-PBE0": 1.07, "RPA on r²SCAN's orbitals, at Γ only, with a screening cutoff of 400 eV": 1.03}, "r²SCAN": {"lowest_site": {"film's_bonds_changed": "none", "neighbours_Å": "O 2.74, O 2.75, O 2.84, O 2.98, O 2.99, O 3.08", "guest's_Bader_charge_e": 0.91, "cell's_moment_μB": 0, "film's_strain_energy_eV": 0.26, "atoms_within_3.6_Å_of_the_guest_xyz": "O 1.97 -1.65 -0.96; O 0.61 -2.43 1.14; O -2.00 1.91 0.61; O -1.57 0.23 2.52; O 0.16 2.12 2.11; H 1.82 1.17 -2.11; O 2.95 0.49 0.72; Si -1.44 1.82 2.16; Si 2.04 -2.57 0.38; O 2.01 2.93 0.49"}, "highest_top": {"distance_from_the_lowest_site_Å": 8.5, "film's_bonds_changed_since_then": "none", "neighbours_Å": "H 2.43, O 2.50, O 2.54, O 2.63, H 2.63, O 2.72, O 3.16", "guest's_Bader_charge_e": 0.87, "cell's_moment_μB": 0, "film's_strain_energy_eV": 0.58, "atoms_within_3.6_Å_of_the_guest_xyz": "H -0.37 -1.31 2.01; O 1.72 -0.09 -1.82; O -0.62 1.02 -2.24; O -2.18 1.30 0.66; H -0.09 0.34 2.61; C -0.83 -0.46 2.52; O 2.42 -1.12 0.52; Si -2.45 0.07 1.76; Si 0.96 1.03 -2.80; O -2.54 -0.73 -1.74; Si 2.96 -0.75 -0.99; Si -2.09 0.47 -2.73; H -2.50 -2.24 1.01; H 1.14 3.05 -1.54"}, "hops": [{"top_eV": 0.22, "neighbours_at_the_top_Å": "O 2.75, O 2.85, O 2.95", "next_site_eV": 0.09, "neighbours_there_Å": "O 2.85, O 2.91, O 2.95, O 2.98, O 3.11, O 3.13", "guest_moves_Å": 3.7, "film's_largest_move_Å": 0.4}, {"top_eV": 0.56, "top_is": "a site with next to no barrier beside it", "neighbours_at_the_top_Å": "O 2.82, O 2.97, O 3.28", "next_site_eV": 0.42, "neighbours_there_Å": "H 2.64, H 2.65, H 2.65, O 2.70, O 2.79, O 3.03, O 3.06", "guest_moves_Å": 5.2, "film's_largest_move_Å": 0.4, "lesser_sites_passed": 1}, {"top_eV": 1.05, "neighbours_at_the_top_Å": "H 2.43, O 2.50, O 2.54, O 2.63, H 2.63, O 2.72, O 3.16", "next_site_eV": 0.69, "neighbours_there_Å": "O 2.65, H 2.67, O 2.73, H 2.79, O 2.95, O 3.08", "guest_moves_Å": 3.7, "film's_largest_move_Å": 0.4}], "film's_bonds_changed_at_the_end": "none", "lasting_change_in_the_film_eV": 0.0}}, "cell 2": {"search": "189 pulls and 2 bands met 16 sites and 9 converged saddles, in 6,345 force calls, of which the last 3,649 gained little or nothing.", "barrier_eV": {"r²SCAN": 1.19, "r²SCAN+rVV10": 1.18, "PBEsol": 1.18, "HSE06": 1.21, "DD-PBE0": 1.2}, "r²SCAN": {"lowest_site": {"film's_bonds_changed": "none", "neighbours_Å": "H 2.60, O 2.68, O 2.95, O 2.95, O 2.98, O 3.23, O 3.27", "guest's_Bader_charge_e": 0.91, "cell's_moment_μB": 0, "film's_strain_energy_eV": 0.27, "atoms_within_3.6_Å_of_the_guest_xyz": "H 1.44 -2.09 -0.58; O -1.35 2.14 0.90; O 0.38 -0.58 -2.87; O 1.53 1.58 -1.97; O -2.41 1.26 -1.23; H -0.07 -3.01 -0.77; C 0.93 -2.83 -1.20; O 3.17 0.01 -0.64; O 1.02 2.65 1.62; O 2.81 0.85 1.79; Si 0.75 0.97 -3.30; Si -2.64 2.35 -0.07; O 2.85 -1.71 1.30"}, "highest_top": {"distance_from_the_lowest_site_Å": 6.7, "film's_bonds_changed_since_then": "none", "neighbours_Å": "H 2.53, H 2.59, H 2.63, O 2.74, H 2.80, O 3.21, O 3.21", "guest's_Bader_charge_e": 0.9, "cell's_moment_μB": 0, "film's_strain_energy_eV": 0.46, "atoms_within_3.6_Å_of_the_guest_xyz": "H 1.43 -0.53 2.02; H -2.09 -0.92 -1.21; H -0.10 -2.61 0.28; O -1.89 1.96 -0.34; H 2.63 0.78 -0.54; O -1.02 1.35 -2.73; O 0.33 2.97 -1.16; C 1.82 0.26 2.67; Si -1.15 2.57 -1.66; H -0.42 -2.98 -1.43; C -3.10 -0.52 -1.10; Si -3.21 1.01 -0.09; H 0.27 2.86 1.79; C -0.35 -3.41 -0.43; O -2.28 -1.72 2.10; Si 2.52 1.77 1.77; C 3.31 1.31 0.14; O -3.18 0.65 1.49"}, "hops": [{"top_eV": 1.19, "neighbours_at_the_top_Å": "H 2.53, H 2.59, H 2.63, O 2.74, H 2.80, O 3.21, O 3.21", "next_site_eV": 0.46, "neighbours_there_Å": "H 2.73, O 2.82, O 2.92, O 2.97, O 3.24", "guest_moves_Å": 9.5, "film's_largest_move_Å": 0.3, "lesser_sites_passed": 2}, {"top_eV": 0.6, "neighbours_at_the_top_Å": "H 2.42, H 2.52, O 2.77, O 2.85, O 3.07, O 3.14", "next_site_eV": 0.08, "neighbours_there_Å": "O 2.86, H 2.92, O 3.05, O 3.11, O 3.20, O 3.23", "guest_moves_Å": 6.1, "film's_largest_move_Å": 0.3}], "film's_bonds_changed_at_the_end": "none", "lasting_change_in_the_film_eV": 0.0}}, "cell 3": {"search": "151 pulls and 4 bands met 15 sites and 6 converged saddles, in 3,516 force calls, until nothing was left to try.", "barrier_eV": {"r²SCAN": 0.74, "r²SCAN+rVV10": 0.74, "PBEsol": 0.68, "HSE06": 0.75, "DD-PBE0": 0.77}, "r²SCAN": {"lowest_site": {"film's_bonds_changed": "none", "neighbours_Å": "O 2.55, O 2.57, O 2.58, O 2.68, O 2.77, O 3.26", "guest's_Bader_charge_e": 0.88, "cell's_moment_μB": 0, "film's_strain_energy_eV": 0.3, "atoms_within_3.6_Å_of_the_guest_xyz": "O 0.79 -2.08 -1.25; O -1.83 0.35 1.77; O 1.31 1.50 -1.64; O 0.61 0.52 2.55; O -1.13 2.27 -1.10; H -0.57 -2.38 1.73; H -1.93 -2.06 -1.06; H 1.16 -2.56 1.46; O 2.70 -0.68 1.68; Si -0.92 0.83 3.02; Si 0.15 2.57 -2.09; C 0.20 -3.08 1.36; Si 0.01 -3.35 -0.49; H -3.31 0.17 -1.08"}, "highest_top": {"distance_from_the_lowest_site_Å": 4.9, "film's_bonds_changed_since_then": "none", "neighbours_Å": "O 2.49, O 2.53, O 2.56, O 2.60, O 2.79, O 2.89, O 3.12", "guest's_Bader_charge_e": 0.87, "cell's_moment_μB": 0, "film's_strain_energy_eV": 0.51, "atoms_within_3.6_Å_of_the_guest_xyz": "O 1.26 0.26 2.13; O 0.01 2.46 -0.57; O 0.20 -2.30 -1.09; O -2.26 1.15 -0.60; O 0.93 -2.18 1.46; O -2.05 -1.18 -1.66; Si -0.69 -1.79 -2.35; Si -1.60 2.62 -0.40; O 0.10 -0.56 -3.07; Si 1.18 -2.95 0.05; Si 0.94 -1.21 2.79; Si -2.97 0.16 -1.68; Si 1.30 1.80 2.72"}, "hops": [{"top_eV": 0.31, "neighbours_at_the_top_Å": "H 2.35, O 2.52, O 2.62, O 2.65, H 2.78, O 3.10", "next_site_eV": 0.04, "neighbours_there_Å": "H 2.61, O 2.64, O 2.72, O 2.85, O 2.91, O 3.10", "guest_moves_Å": 2.7, "film's_largest_move_Å": 0.4}, {"top_eV": 0.74, "neighbours_at_the_top_Å": "O 2.49, O 2.53, O 2.56, O 2.60, O 2.79, O 2.89, O 3.12", "next_site_eV": 0.2, "neighbours_there_Å": "H 2.61, O 2.67, O 2.73, O 2.81, O 2.88, O 2.91, O 2.94, O 3.09", "guest_moves_Å": 4.9, "film's_largest_move_Å": 0.7, "lesser_sites_passed": 1}, {"top_eV": 0.45, "neighbours_at_the_top_Å": "O 2.71, O 2.73, H 2.74, O 2.83, O 2.94, O 3.09", "next_site_eV": 0.08, "neighbours_there_Å": "O 2.62, O 2.81, O 2.84, H 2.87, O 2.97, O 3.00", "guest_moves_Å": 4.2, "film's_largest_move_Å": 0.7, "lesser_sites_passed": 1}, {"top_eV": 0.25, "neighbours_at_the_top_Å": "O 2.52, O 2.64", "next_site_eV": 0.01, "neighbours_there_Å": "O 2.66, O 2.75, O 2.77, O 3.22", "guest_moves_Å": 3.3, "film's_largest_move_Å": 0.6, "lesser_sites_passed": 1}], "film's_bonds_changed_at_the_end": "none", "lasting_change_in_the_film_eV": 0.0}}}, "run_times": ["further relaxations at one charge, in r²SCAN at the searches' cutoff, in our DFT code, 3 runs (129 atoms): 993 to 1,344 s each on 8 vCPUs (AMD EPYC, Intel Xeon).", "a stretch of the search for hops, in r²SCAN at the searches' cutoff, in our DFT code, 7 runs (129 atoms): 1,855 to 7,488 s each on 8 vCPUs (AMD EPYC, Intel Xeon).", "bands that could complete a lower chain, in r²SCAN at the searches' cutoff, in our DFT code (129 atoms): 19 s on one H100.", "single points in r²SCAN, with the search for lower states, in our DFT code, 7 runs (128 to 129 atoms): 62 to 361 s each on 8 vCPUs (AMD EPYC, Intel Xeon).", "single points in r²SCAN, then r²SCAN+rVV10, then PBEsol, with the search for lower states, in our DFT code, 6 runs (129 atoms): 64 to 396 s each on 8 vCPUs (AMD EPYC, Intel Xeon).", "single points in HSE06, then DD-PBE0, with the search for lower states, in our DFT code, 4 runs (129 atoms): 14 to 30 s each on one H200.", "relaxations of the film with the guest taken out, in r²SCAN at the searches' cutoff, in our DFT code, 3 runs (128 atoms): 141 to 325 s each on 4 vCPUs (AMD EPYC, Intel Xeon).", "single point with r²SCAN, then the RPA, in our DFT code, 2 runs (129 atoms): 45 to 50 s each on one H200.", "single points in HSE06, then DD-PBE0, with the search for lower states, in our DFT code, 2 runs (129 atoms): 377 to 382 s each on 16 vCPUs (Intel Xeon)."]}